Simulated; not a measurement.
{"formula": "CaZnSiO4·H2O", "space_group": "Cc", "property": "Raman spectrum", "method": {"name": "harmonic modes at Γ, from force constants, Born charges and Raman tensors by perturbation theory in r²SCAN, with Placzek's formula for a powder's areas at 532 nm and 300 K, off resonance", "program": "The DFT code, with our own scripts for the modes, their symmetries and their areas", "known_error": "In our tests on 40 insulators, half of 110 measured Raman lines were met within 1.4%, and nine in ten within 7%; the line of largest area was the one that is measured strongest in 8 of 10 crystals (whose spectra we took from memory), and no efficiency was set against a measured one."}, "notes": ["Strongest means of largest area. Widths aren't calculated, and a narrow line may stand taller.", "Only a few kinds of bond are examined in naming a mode's motion, so it may also stretch others.", "The remaining notes are on the crystal's structure and ground state.", "The gap in r²SCAN is typically 20 to 30% too narrow, by our tests."], "caution": "Some of these results are doubtful; see the notes after them.", "structure": {"cell": {"a": 5.111, "b": 15.859, "c": 5.413, "beta": 103.27}, "sites": [["Ca", "4a", 0, 0.0726, 0], ["Zn", "4a", 0.1545, 0.2495, 0.3603], ["H", "4a", 0.2994, 0.0826, 0.5793], ["H", "4a", 0.4717, 0.0125, 0.7533], ["Si", "4a", 0.1647, 0.3619, 0.8788], ["O", "4a", 0.2563, 0.4547, 0.8063], ["O", "4a", 0.2809, 0.3405, 0.1774], ["O", "4a", 0.293, 0.0418, 0.7153], ["O", "4a", 0.2911, 0.2927, 0.7068], ["O", "4a", 0.3365, 0.1438, 0.3112]], "relaxed_in": "r²SCAN", "starting_structure": "a measured one from the Crystallography Open Database"}, "values": {"lines_allowed_by_symmetry": 57, "strongest_line_cm-1": 2987, "strongest_line_percent_of_area": 14, "strongest_line_efficiency_1e-9_per_cm_per_sr": 23, "total_efficiency_1e-9_per_cm_per_sr": 170, "lines": [{"frequency_cm-1": 96, "symmetry": "A″", "area_percent_of_strongest": 8, "kinetic_energy_and_motion": "Zn 68%, O 26%"}, {"frequency_cm-1": 113, "symmetry": "A′", "area_percent_of_strongest": 12, "kinetic_energy_and_motion": "O 50%, Zn 32%, Ca 15%"}, {"frequency_cm-1": 130, "symmetry": "A″", "area_percent_of_strongest": 12, "kinetic_energy_and_motion": "O 46%, Zn 31%"}, {"frequency_cm-1": 132, "symmetry": "A′", "area_percent_of_strongest": 10, "kinetic_energy_and_motion": "Zn 57%, O 26%, Ca 16%"}, {"frequency_cm-1": 145, "symmetry": "A′", "area_percent_of_strongest": 7, "kinetic_energy_and_motion": "Zn 43%, O 36%, Ca 17%"}, {"frequency_cm-1": 157, "symmetry": "A″", "area_percent_of_strongest": 8, "kinetic_energy_and_motion": "O 43%, Ca 40%"}, {"frequency_cm-1": 174, "symmetry": "A′", "area_percent_of_strongest": 4, "kinetic_energy_and_motion": "O 48%, Zn 35%"}, {"frequency_cm-1": 175, "symmetry": "A″", "area_percent_of_strongest": 3, "kinetic_energy_and_motion": "O 57%, Ca 31%"}, {"frequency_cm-1": 202, "symmetry": "A″", "area_percent_of_strongest": 1, "kinetic_energy_and_motion": "Ca 47%, O 34%"}, {"frequency_cm-1": 209, "symmetry": "A′", "area_percent_of_strongest": 4, "kinetic_energy_and_motion": "O 74%"}, {"frequency_cm-1": 213, "symmetry": "A″", "area_percent_of_strongest": 1, "kinetic_energy_and_motion": "O 57%, Zn 25%"}, {"frequency_cm-1": 221, "symmetry": "A′", "area_percent_of_strongest": 16, "kinetic_energy_and_motion": "O 48%, Ca 43%"}, {"frequency_cm-1": 226, "symmetry": "A′", "area_percent_of_strongest": 9, "kinetic_energy_and_motion": "O 62%, Ca 16%"}, {"frequency_cm-1": 230, "symmetry": "A″", "area_percent_of_strongest": 4, "kinetic_energy_and_motion": "Ca 38%, Zn 33%, O 27%"}, {"frequency_cm-1": 238, "symmetry": "A″", "area_percent_of_strongest": 7, "kinetic_energy_and_motion": "O 79%; shifts H₂O groups"}, {"frequency_cm-1": 244, "symmetry": "A′", "area_percent_of_strongest": 18, "kinetic_energy_and_motion": "O 54%, Ca 33%"}, {"frequency_cm-1": 254, "symmetry": "A′", "area_percent_of_strongest": 17, "kinetic_energy_and_motion": "O 74%, Ca 17%; shifts H₂O groups"}, {"frequency_cm-1": 257, "symmetry": "A″", "area_percent_of_strongest": 14, "kinetic_energy_and_motion": "O 76%, Zn 17%"}, {"frequency_cm-1": 269, "symmetry": "A″", "area_percent_of_strongest": 6, "kinetic_energy_and_motion": "O 62%, Ca 32%"}, {"frequency_cm-1": 282, "symmetry": "A′", "area_percent_of_strongest": 4, "kinetic_energy_and_motion": "O 45%, Ca 35%"}, {"frequency_cm-1": 292, "symmetry": "A″", "area_percent_of_strongest": 6, "kinetic_energy_and_motion": "O 40%, Zn 33%, Ca 22%"}, {"frequency_cm-1": 315, "symmetry": "A″", "area_percent_of_strongest": 5, "kinetic_energy_and_motion": "O 76%; shifts H₂O groups"}, {"frequency_cm-1": 325, "symmetry": "A′", "area_percent_of_strongest": 4, "kinetic_energy_and_motion": "O 62%, Si 18%"}, {"frequency_cm-1": 344, "symmetry": "A′", "area_percent_of_strongest": 4, "kinetic_energy_and_motion": "O 68%, Ca 16%"}, {"frequency_cm-1": 351, "symmetry": "A″", "area_percent_of_strongest": 2, "kinetic_energy_and_motion": "O 70%, Si 15%"}, {"frequency_cm-1": 356, "symmetry": "A′", "area_percent_of_strongest": 7, "kinetic_energy_and_motion": "O 74%; shifts H₂O groups"}, {"frequency_cm-1": 387, "symmetry": "A″", "area_percent_of_strongest": 4, "kinetic_energy_and_motion": "O 65%"}, {"frequency_cm-1": 393, "symmetry": "A′", "area_percent_of_strongest": 27, "kinetic_energy_and_motion": "O 82%, Si 16%; bends SiO₄ groups"}, {"frequency_cm-1": 405, "symmetry": "A″", "area_percent_of_strongest": "<1", "kinetic_energy_and_motion": "O 81%"}, {"frequency_cm-1": 469, "symmetry": "A′", "area_percent_of_strongest": "<1", "kinetic_energy_and_motion": "O 89%; bends SiO₄ groups"}, {"frequency_cm-1": 477, "symmetry": "A″", "area_percent_of_strongest": 4, "kinetic_energy_and_motion": "O 89%; bends SiO₄ groups"}, {"frequency_cm-1": 503, "symmetry": "A′", "area_percent_of_strongest": 3, "kinetic_energy_and_motion": "O 66%, Si 31%; bends SiO₄ groups"}, {"frequency_cm-1": 518, "symmetry": "A″", "area_percent_of_strongest": "<1", "kinetic_energy_and_motion": "O 68%, Si 28%; bends SiO₄ groups"}, {"frequency_cm-1": 528, "symmetry": "A″", "area_percent_of_strongest": 1, "kinetic_energy_and_motion": "O 79%, Si 17%; bends SiO₄ groups"}, {"frequency_cm-1": 554, "symmetry": "A′", "area_percent_of_strongest": 15, "kinetic_energy_and_motion": "O 86%; bends SiO₄ groups"}, {"frequency_cm-1": 566, "symmetry": "A′", "area_percent_of_strongest": 4, "kinetic_energy_and_motion": "O 75%, Si 17%; bends SiO₄ groups"}, {"frequency_cm-1": 579, "symmetry": "A″", "area_percent_of_strongest": 3, "kinetic_energy_and_motion": "O 81%, Si 18%; bends SiO₄ groups"}, {"frequency_cm-1": 792, "symmetry": "A′", "area_percent_of_strongest": 12, "kinetic_energy_and_motion": "H 84%; turns H₂O groups"}, {"frequency_cm-1": 798, "symmetry": "A″", "area_percent_of_strongest": 3, "kinetic_energy_and_motion": "H 91%; turns H₂O groups"}, {"frequency_cm-1": 824, "symmetry": "A′", "area_percent_of_strongest": 2, "kinetic_energy_and_motion": "H 65%, O 24%; turns H₂O groups"}, {"frequency_cm-1": 837, "symmetry": "A″", "area_percent_of_strongest": 3, "kinetic_energy_and_motion": "O 62%, H 19%, Si 18%; stretches Si–O"}, {"frequency_cm-1": 847, "symmetry": "A′", "area_percent_of_strongest": 17, "kinetic_energy_and_motion": "O 53%, H 34%; stretches Si–O"}, {"frequency_cm-1": 854, "symmetry": "A″", "area_percent_of_strongest": 6, "kinetic_energy_and_motion": "H 72%, O 20%; turns H₂O groups"}, {"frequency_cm-1": 867, "symmetry": "A″", "area_percent_of_strongest": 8, "kinetic_energy_and_motion": "O 81%, Si 16%; stretches Si–O"}, {"frequency_cm-1": 870, "symmetry": "A′", "area_percent_of_strongest": 27, "kinetic_energy_and_motion": "O 75%, Si 20%; stretches Si–O"}, {"frequency_cm-1": 904, "symmetry": "A′", "area_percent_of_strongest": 6, "kinetic_energy_and_motion": "O 57%, Si 35%; stretches Si–O antisymmetrically"}, {"frequency_cm-1": 921, "symmetry": "A″", "area_percent_of_strongest": 3, "kinetic_energy_and_motion": "O 58%, Si 37%; stretches Si–O antisymmetrically"}, {"frequency_cm-1": 948, "symmetry": "A″", "area_percent_of_strongest": 2, "kinetic_energy_and_motion": "O 55%, Si 41%; stretches Si–O antisymmetrically"}, {"frequency_cm-1": 964, "symmetry": "A′", "area_percent_of_strongest": 3, "kinetic_energy_and_motion": "H 77%; turns H₂O groups"}, {"frequency_cm-1": 973, "symmetry": "A′", "area_percent_of_strongest": 9, "kinetic_energy_and_motion": "O 51%, Si 38%; stretches Si–O antisymmetrically"}, {"frequency_cm-1": 1010, "symmetry": "A″", "area_percent_of_strongest": 2, "kinetic_energy_and_motion": "H 92%; turns H₂O groups"}, {"frequency_cm-1": 1662, "symmetry": "A′", "area_percent_of_strongest": 2, "kinetic_energy_and_motion": "H 94%; bends H₂O groups"}, {"frequency_cm-1": 1703, "symmetry": "A″", "area_percent_of_strongest": 3, "kinetic_energy_and_motion": "H 94%; bends H₂O groups"}, {"frequency_cm-1": 2987, "symmetry": "A′", "area_percent_of_strongest": 100, "kinetic_energy_and_motion": "H 93%; stretches O–H"}, {"frequency_cm-1": 2992, "symmetry": "A″", "area_percent_of_strongest": 77, "kinetic_energy_and_motion": "H 93%; stretches O–H"}, {"frequency_cm-1": 3299, "symmetry": "A″", "area_percent_of_strongest": 83, "kinetic_energy_and_motion": "H 94%; stretches O–H"}, {"frequency_cm-1": 3307, "symmetry": "A′", "area_percent_of_strongest": 82, "kinetic_energy_and_motion": "H 94%; stretches O–H"}], "optical_modes_by_where_symmetry_allows_them": {"Raman and infrared": "28A′ + 29A″"}, "mean_electronic_permittivity": 2.86}, "ground_state": {"method": "r²SCAN", "program": "dft", "energy_above_hull_meV_per_atom": 0, "magnetic_order": "none"}, "notes_on_the_results": {"notes": ["The line at 3299 cm⁻¹ is 83% as strong as the strongest, so a small error could make them change places.", "In the vibration at 2987 cm⁻¹, with the largest move of an atom taken as 0.1 Å, the first-order changes of length include −0.01 to +0.11 Å for O–H (0.99 to 1.00 Å long).", "For the three strongest lines, the sites with at least 15% of the kinetic energy are: H2 (93%) in the A′ line at 2987 cm⁻¹; H1 (94%) in the A″ line at 3299 cm⁻¹; H1 (94%) in the A′ line at 3307 cm⁻¹. An element's sites are numbered in the structure's order.", "Polar modes are given at their transverse frequencies, with only the Raman area that is scattered within about 15 cm⁻¹ of those. Their longitudinal and oblique waves scatter at other frequencies, up to 3328 cm⁻¹, and are left out of the lines, the total and the shares.", "A separate calculation of its harmonic spectrum, by frozen waves, found no imaginary mode at its own wavevectors."]}, "run_times": {"this_property": ["r²SCAN DFPT Γ-point phonons, permittivity and Born charges with their ground state (20 atoms, 48 k-points, further k-points of its own for the field's response): 39 s on 16 vCPUs (AMD EPYC).", "r²SCAN DFPT Raman tensors and χ⁽²⁾ with their ground state (20 atoms, 3×3×3 k-mesh, 100-point k-mesh for the density and further k-points of its own for the field's response): 47 s on 16 vCPUs (AMD EPYC).", "Together these used 23 vCPU-minutes."]}}